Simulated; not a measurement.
{"formula": "NiCrCl6", "space_group": "P-31m", "property": "plasma frequency and Fermi velocity", "method": {"name": "r²SCAN+U+rVV10 (U = 2.4 eV on Ni and 1 eV on Cr)", "program": "The DFT code and BoltzTraP2 26.3.1", "known_error": "In our tests on 28 metals, its plasma frequencies missed the measured ones by 13% in the median and were mostly too high, most of all in the magnets Fe and FeSn, at 1.7 and 2.6 times the measured."}, "notes": ["BoltzTraP2 interpolated the bands from 162 irreducible k-points. The sums over the Fermi surface are at 300 K, without spin–orbit coupling. The plasma frequency is Drude's, unscreened. All electrons are taken to have one mean free path λ, which isn't calculated. Correlations that make electrons heavier are left out.", "These figures depend on the U, and this method can leave a real Mott insulator metallic.", "These are the figures of the magnetic order that is given, and can change much with that order.", "The remaining notes are on the crystal's structure and ground state.", "r²SCAN+U+rVV10 can choose the wrong magnetic order, or give one to a crystal that really has none."], "caution": "The crystal's structure or ground state is in some doubt; see the notes after the results.", "values": {"plasma_frequency_eV": 1.43, "rms_fermi_velocity_1e5_m_per_s": 1.81, "resistivity_times_mean_free_path_1e-16_ohm_m2": 46.2, "lowest_plasma_frequency_eV": 1.19, "highest_plasma_frequency_eV": 1.81, "resistivity_times_mean_free_path_along_best_axis_1e-16_ohm_m2": 32.0, "resistivity_times_mean_free_path_along_worst_axis_1e-16_ohm_m2": 59.4, "spin_polarisation_of_current_percent": 100}, "structure": {"cell": {"a": 5.965, "c": 5.782}, "sites": [["Ni", "1a", 0, 0, 0], ["Cr", "1b", 0, 0, 0.5], ["Cl", "6k", 0.307, 0, 0.2514]], "relaxed_in": "r²SCAN+U+rVV10 (U = 2.4 eV on Ni and 1 eV on Cr)", "starting_structure": "a calculated one from the Alexandria database"}, "ground_state": {"method": "r²SCAN+U+rVV10", "program": "dft", "energy_above_hull_meV_per_atom": 123, "magnetic_order": "ferromagnetic", "kind_of_order_is_decided_in_this_method": false}, "notes_on_the_results": {"notes": ["The plasma frequency is 1.19 eV in the ab plane and 1.81 along c, with a root mean square of 1.43.", "The resistivity times λ is 59.4 × 10⁻¹⁶ Ω m² in the ab plane and 32.0 along c, with a harmonic mean of 46.2.", "The mean plasma frequency is 1.42 eV for the majority spin and 0.03 eV for the minority spin, which add in squares. In these sums the two spins have 0.53 and 0.00 states per eV and atom. With one relaxation time, the current's spin polarisation is 100%, in favour of the majority spin.", "The remaining notes are on the crystal's structure and ground state.", "The magnetic order is undecided, since the lowest states are too close to rank with confidence.", "The Ni ions lie on a symmetry axis and, by a rough count from the net moment, may have their d level partly filled. Uniform strains that split it led to no clearly lower state, but no run started from a Jahn–Teller distortion that alternates from ion to ion. So r²SCAN+U+rVV10 could have missed a gap that needs such a distortion, or an order of the orbitals or charges.", "The crystal comes out as a metal with its U, which suits insulators: a U favours moments, and an order of charges or orbitals that would open a gap can be missed."]}, "run_times": {"this_property": ["r²SCAN+U+rVV10 single point with band energies, 3 runs (8 atoms, 768 k-points, spin-polarised): from 20 s (bands at 65 k-points) to 33 s (bands at 320 k-points) on 16 vCPUs (Intel Xeon), summing to 73 s.", "BoltzTraP2, band interpolation and Boltzmann transport, 2 runs (8 atoms, 8 bands): 4 s (65 irreducible k-points) and 4 s (162 irreducible k-points) on 4 vCPUs (Intel Xeon).", "Together these used 20 vCPU-minutes."]}}